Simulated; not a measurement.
{"material": "amorphous Si₆₅Mg₃₅ oxynitride with 17% N", "family": "silicate glasses and oxynitrides", "design": {"base": "Si", "second": "Mg", "second_percent": 35, "third": null, "third_percent": 0, "fourth": null, "fourth_percent": 0, "nitrogen": 17}, "nominal_atomic_percent": {"Mg": 13.88, "N": 10.26, "O": 50.07, "Si": 25.79}, "method": "One cell of this glass, which learned potentials quenched from the melt and DFT then relaxed. One cell's values scatter about the glass's. Springs kept the hot anions from pairing. So fast a quench leaves more disorder than a real glass has, and the composition may really crystallise or unmix. VASP then calculated the cells in r²SCAN+rVV10 at one k-point, without spin. A cell counts as relaxed if no force is over 0.15 eV/Å. A learned potential proposes how the ions follow a strain or a field, and directions in which it slides are pinned. That can leave one cell's modulus a fifth too high. The moduli are Voigt's averages, an upper bound. Neighbours are counted within 1.32 times the cation's usual distance to its three nearest anions, and their means are over the cations. The mean bond length averages each kind of bond's median. The formation energy is from the elements' crystals and molecules, whose runs had their own cutoff and k-meshes, with no correction. The electrons' responses are plain r²SCAN's. The spectrum is of independent electrons on a finer mesh, with the empty bands raised by HSE06's shift. Tauc's line is fitted where α is 30,000 to 200,000 per cm, and no gap is given where it ends well below the cells' lowest transitions. The index is at 633 nm, from ε∞ in a finite field, with that spectrum's dispersion.", "check_against_measurements": {"summary": "Against measurements on dense films and bulk glasses of oxides and oxynitrides, this method's mean error, and its root-mean-square error in a change, were: density 1% low and 5% (45 cases); Young's modulus 18% low and 21% (29 cases); index 1% high and 3% (34 cases); dielectric constant κ 3% low and 37% (76 cases); Tauc gap 13% low and 23% (31 cases, and 1 with no value). Over amorphous materials of all sorts, they were 1% high and 2% for 50 bond lengths, and 1% high and 13% for 53 coordination numbers. No formation energy or thermal conductivity was compared.", "properties": {"density": {"bar": "met", "least_change_taken_as_resolved": "12%"}, "Young's modulus": {"bar": "missed, with an error in a change of 21% (23% among films), against a bar of 11% and 64% for predicting no change", "least_change_taken_as_resolved": "26%"}, "refractive index": {"bar": "missed, with an error in a change of 4.1% among films, against a bar of 3.5% and 19% for predicting no change", "least_change_taken_as_resolved": "7%"}, "dielectric constant κ": {"bar": "missed, with an error in a change of 37% (45% among films), against a bar of 15% and 90% for predicting no change", "least_change_taken_as_resolved": "57%"}, "Tauc gap": {"bar": "missed, with an error in a change of 23%, against a bar of 9% and 39% for predicting no change", "least_change_taken_as_resolved": "26%"}, "mean bond length": {"bar": "missed, with an error in a change of 2.7% among films, against a bar of 2% and 22% for predicting no change", "least_change_taken_as_resolved": "4%"}, "mean coordination number": {"bar": "missed, with an error in a change of 13% (15% among films), against a bar of 10% and 69% for predicting no change", "least_change_taken_as_resolved": "17%"}}}, "atoms_in_the_cell": {"Mg": 14, "N": 10, "O": 49, "Si": 25}, "density_g_per_cm3": 2.884, "youngs_modulus_gpa": 125.272, "mean_coordination": 4.256, "mean_bond_length_angstrom": 1.812, "formation_energy_ev_per_atom": -2.632, "static_dielectric_constant": 7.369, "refractive_index": 1.676, "tauc_gap_ev": 5.549, "bulk_modulus_gpa": 88.035, "shear_modulus_gpa": 49.599, "electronic_dielectric_constant": 2.763, "hse06_gap_between_levels_at_gamma_ev": 4.48, "failures": [], "structure_from_the_learned_potential": {"cubic_cell_side_angstrom": 10.437, "positions_angstrom": {"Mg": [[3.025, 8.638, 7.843], [8.393, 9.885, 6.054], [3.55, 5.646, 6.597], [1.199, 0.072, 6.264], [5.562, 2.329, 1.233], [4.678, 1.284, 8.974], [9.427, 2.77, 5.368], [3.394, 4.059, 3.581], [4.437, 1.554, 4.339], [8.168, 1.062, 9.588], [1.047, 4.527, 1.102], [8.536, 8.697, 0.346], [1.956, 1.173, 9.596], [8.406, 3.446, 1.614]], "N": [[2.416, 6.082, 4.709], [9.876, 10.174, 9.965], [2.162, 4.277, 6.981], [5.218, 4.966, 5.586], [4.605, 7.584, 5.344], [8.645, 2.856, 8.656], [7.269, 6.857, 4.79], [6.516, 1.017, 2.683], [8.042, 4.377, 5.924], [0.566, 7.834, 8.879]], "O": [[6.305, 9.075, 4.017], [4.213, 2.494, 2.617], [9.879, 9.768, 7.217], [0.689, 2.016, 6.373], [0.988, 3.094, 9.255], [2.355, 8.731, 0.684], [6.452, 4.111, 1.5], [1.945, 6.149, 0.127], [7.223, 9.755, 9.306], [6.145, 2.645, 4.734], [6.55, 9.194, 6.696], [2.804, 0.385, 2.54], [0.546, 8.146, 3.381], [4.669, 9.717, 8.454], [9.845, 10.073, 2.146], [0.546, 0.171, 4.502], [6.305, 2.215, 9.714], [3.488, 6.742, 8.502], [8.499, 2.885, 3.446], [2.115, 3.356, 2.063], [8.133, 1.12, 5.188], [10.385, 7.519, 0.953], [4.835, 9.438, 1.679], [10.181, 5.202, 8.481], [0.589, 5.627, 2.733], [5.357, 6.049, 3.037], [2.986, 2.668, 4.948], [8.677, 6.921, 2.677], [8.861, 6.93, 7.029], [3.084, 8.343, 3.267], [8.824, 9.013, 4.309], [8.543, 7.043, 9.522], [7.378, 8.819, 2.034], [6.131, 7.446, 8.655], [3.335, 4.248, 9.427], [1.182, 1.306, 0.94], [4.528, 10.399, 5.38], [6.132, 3.05, 7.334], [8.883, 1.692, 0.883], [6.824, 4.915, 9.066], [2.261, 8.627, 5.968], [3.078, 1.99, 8.195], [3.657, 1.567, 0.326], [0.71, 3.903, 4.72], [9.962, 6.174, 4.973], [4.407, 5.796, 0.639], [9.71, 4.287, 0.397], [6.752, 6.583, 0.698], [1.71, 10.111, 8.352]], "Si": [[7.033, 3.32, 8.675], [10.246, 9.587, 3.629], [2.398, 3.437, 8.358], [6.181, 9.863, 2.496], [7.013, 6.429, 9.544], [7.379, 1.828, 3.931], [5.641, 6.301, 4.694], [9.722, 6.724, 8.385], [2.923, 7.724, 4.777], [5.767, 5.568, 1.524], [6.433, 3.828, 5.888], [6.137, 9.052, 8.352], [8.492, 5.964, 5.692], [1.729, 3.122, 5.833], [0.877, 5.49, 4.432], [2.841, 1.897, 1.753], [7.751, 7.995, 3.558], [10.133, 0.686, 0.935], [1.276, 7.651, 0.029], [3.223, 9.346, 2.031], [9.887, 3.788, 9.273], [0.19, 9.535, 8.61], [5.403, 9.11, 5.45], [10.247, 7.03, 2.498], [3.409, 5.802, 9.806]]}}, "structure_relaxed_by_dft": {"cubic_cell_side_angstrom": 10.423, "positions_angstrom": {"Mg": [[3.035, 8.633, 7.822], [8.382, 9.87, 6.051], [3.542, 5.635, 6.579], [1.213, 0.071, 6.256], [5.547, 2.326, 1.232], [4.674, 1.278, 8.963], [9.419, 2.757, 5.35], [3.391, 4.059, 3.598], [4.43, 1.557, 4.341], [8.172, 1.056, 9.564], [1.046, 4.515, 1.095], [8.527, 8.693, 0.339], [1.963, 1.164, 9.591], [8.39, 3.45, 1.612]], "N": [[2.417, 6.058, 4.686], [9.887, 10.164, 9.954], [2.15, 4.273, 6.975], [5.195, 4.944, 5.559], [4.594, 7.571, 5.345], [8.634, 2.852, 8.642], [7.26, 6.85, 4.79], [6.511, 1.016, 2.679], [8.024, 4.366, 5.912], [0.565, 7.819, 8.86]], "O": [[6.287, 9.058, 4.008], [4.207, 2.498, 2.621], [9.869, 9.758, 7.202], [0.677, 2.011, 6.376], [0.989, 3.085, 9.251], [2.349, 8.728, 0.682], [6.438, 4.111, 1.5], [1.934, 6.142, 0.133], [7.226, 9.731, 9.296], [6.134, 2.629, 4.729], [6.543, 9.184, 6.682], [2.805, 0.384, 2.548], [0.55, 8.132, 3.378], [4.666, 9.703, 8.441], [9.832, 10.06, 2.145], [0.553, 0.183, 4.497], [6.296, 2.204, 9.707], [3.47, 6.744, 8.487], [8.494, 2.883, 3.44], [2.105, 3.36, 2.084], [8.126, 1.117, 5.186], [10.364, 7.525, 0.95], [4.831, 9.417, 1.662], [10.167, 5.192, 8.454], [0.582, 5.617, 2.722], [5.359, 6.071, 3.03], [2.977, 2.661, 4.948], [8.659, 6.901, 2.675], [8.843, 6.925, 7.019], [3.091, 8.323, 3.256], [8.814, 9.004, 4.308], [8.536, 7.03, 9.509], [7.373, 8.806, 2.027], [6.122, 7.427, 8.629], [3.331, 4.246, 9.423], [1.191, 1.316, 0.954], [4.508, 10.386, 5.375], [6.119, 3.033, 7.323], [8.871, 1.696, 0.881], [6.804, 4.905, 9.049], [2.25, 8.608, 5.956], [3.076, 1.984, 8.188], [3.657, 1.563, 0.333], [0.7, 3.89, 4.713], [9.947, 6.163, 4.967], [4.396, 5.802, 0.644], [9.692, 4.291, 0.393], [6.741, 6.586, 0.693], [1.723, 10.091, 8.332]], "Si": [[7.022, 3.308, 8.662], [10.235, 9.577, 3.629], [2.396, 3.433, 8.349], [6.175, 9.849, 2.487], [7.005, 6.417, 9.526], [7.371, 1.824, 3.924], [5.634, 6.291, 4.69], [9.713, 6.716, 8.369], [2.915, 7.703, 4.766], [5.76, 5.574, 1.523], [6.415, 3.818, 5.879], [6.136, 9.035, 8.338], [8.475, 5.956, 5.687], [1.718, 3.115, 5.832], [0.871, 5.476, 4.416], [2.831, 1.9, 1.761], [7.736, 7.981, 3.557], [10.123, 0.692, 0.938], [1.271, 7.649, 0.023], [3.22, 9.333, 2.024], [9.872, 3.784, 9.255], [0.197, 9.524, 8.592], [5.385, 9.095, 5.443], [10.227, 7.022, 2.489], [3.4, 5.803, 9.795]]}}, "run_times": ["melt and quench on the learned potential PET-MAD-S 1.6 (with VASP's single points, to correct its pressure), 6 runs (96 to 101 atoms): 5,746 to 6,539 s each on 4 vCPUs (AMD EPYC).", "r²SCAN+rVV10 relaxation in VASP, 6 runs (96 to 101 atoms): 214 to 347 s each on 16 vCPUs (AMD EPYC).", "r²SCAN response to a field in VASP, 4 runs (96 to 101 atoms): 395 to 880 s each on 16 vCPUs (AMD EPYC).", "r²SCAN+rVV10 force constants in VASP, 4 runs (96 to 101 atoms): 366 to 532 s each on 16 vCPUs (AMD EPYC).", "r²SCAN+rVV10 elastic constants in VASP, with no result: 824 s on 16 vCPUs (AMD EPYC).", "HSE06 levels in VASP, 4 runs (96 to 101 atoms): 97 to 117 s each on 16 vCPUs (AMD EPYC).", "r²SCAN optical spectrum in VASP, 4 runs (96 to 101 atoms): 344 to 535 s each on 16 vCPUs (AMD EPYC).", "r²SCAN+rVV10 elastic constants in VASP, 5 runs (96 to 98 atoms): 511 to 577 s each on 16 vCPUs (AMD EPYC)."]}